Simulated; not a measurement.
{"formula": "Tl3UTe4", "space_group": "P2/c", "property": "orbital make-up of the electronic states", "method": {"name": "r²SCAN+rVV10, with Löwdin's projections of the states", "program": "our DFT code", "known_error": "In our tests on 61 crystals, our DFT code and VASP agreed within 0.05 eV on a centre and 1 point on a share nine times in ten, but another choice of orbitals often changes a share by 10 to 60% of itself, and typically moves a centre by 0.1 eV, or by 0.3 for an early metal's d and 0.7 for a metal's p."}, "notes": ["Our DFT code projects the states on free atoms' orbitals, made orthogonal by Löwdin's method, and our own script averages over energy, so counts and shares are approximate.", "A shell's centre is the mean energy of the middle 80% of its filled states, over all its element's atoms, and its marks are the means around their 10% and 90% points. Its count includes its share of the bonds, so a formally empty shell has one too.", "In reality the 5f states of U are much changed by spin–orbit coupling and by correlation, which are left out, so their figures are only a rough guide.", "The shares of the highest filled and the lowest empty state are means over any states that are degenerate with them. Those within 0.3 eV can differ, since a flatter band nearby can outweigh that state.", "The rest of the states lies in shells that aren't named, such as most elements' outer s, or in no orbital, as between the atoms. Most metals' empty p shells aren't projected on, so their neighbours' counts and shares take in part of that weight.", "The d shell of U is wide enough to take in part of the neighbours' states, so its weight in the filled states can be too high.", "These states are calculated without spin–orbit coupling, which would split Te 5p and Tl 6p.", "The remaining notes are on the crystal's structure and ground state.", "A partly filled 5f shell has several states in r²SCAN, and a calculation can end in one that is up to 0.1 eV per atom above the lowest, with another gap and another ranking of the magnetic orders.", "The ground state's moments on uranium are the spins alone, without the orbital moments that spin–orbit coupling brings. The real moments on uranium, and their order, may be quite different, or they may vanish.", "r²SCAN+rVV10 can choose the wrong magnetic order, or give one to a crystal that really has none."], "caution": "The crystal's structure or ground state is in some doubt; see the notes after the results.", "values": {"filled_shells": {"Tl 6s": {"electrons_per_atom": 1.9, "centre_eV": -4.67, "lower_mark_eV": -6.1, "upper_mark_eV": -0.7}, "Tl 6p": {"electrons_per_atom": 1.1, "centre_eV": null, "lower_mark_eV": null, "upper_mark_eV": -1.1}, "U 6d": {"electrons_per_atom": 2.7, "centre_eV": null, "lower_mark_eV": null, "upper_mark_eV": -0.7}, "U 5f": {"electrons_per_atom": 2.9, "centre_eV": -0.98, "lower_mark_eV": -1.8, "upper_mark_eV": -0.4}, "Te 5s": {"electrons_per_atom": 1.7, "centre_eV": -10.51, "lower_mark_eV": -11.4, "upper_mark_eV": -8.5}, "Te 5p": {"electrons_per_atom": 4.2, "centre_eV": -1.94, "lower_mark_eV": -4.2, "upper_mark_eV": -0.6}}, "shares_within_0.3_eV_of_the_valence_band_top_percent": {"Te 5p": 49, "Tl 6s": 21, "U 5f": 16, "U 6d": 10, "Tl 6p": 3, "the rest": 1}, "shares_within_0.3_eV_of_the_conduction_band_bottom_percent": {"U 5f": 64, "Te 5p": 24, "Tl 6p": 4, "U 6d": 3, "Tl 6s": 2, "Te 5s": 1, "the rest": 1}, "shares_of_the_highest_filled_state_percent": {"Te 5p": 47, "Tl 6s": 25, "U 6d": 17, "U 5f": 10, "the rest": 1}, "shares_of_the_lowest_empty_state_percent": {"U 5f": 73, "Te 5p": 15, "Tl 6p": 4, "U 6d": 4, "Tl 6s": 1, "Te 5s": 1, "the rest": 1}}, "structure": {"cell": {"a": 8.301, "b": 9.368, "c": 7.825, "beta": 109.28}, "sites": [["Tl", "2e", 0, 0.1013, 0.25], ["Tl", "2e", 0, 0.6218, 0.25], ["Tl", "2f", 0.5, 0.8886, 0.25], ["U", "2f", 0.5, 0.3819, 0.25], ["Te", "4g", 0.2734, 0.1601, 0.0306], ["Te", "4g", 0.2859, 0.3879, 0.5005]], "relaxed_in": "r²SCAN+rVV10", "starting_structure": "a calculated one from the Alexandria database"}, "ground_state": {"method": "r²SCAN+rVV10", "program": "our DFT code", "energy_above_hull_meV_per_atom": 39, "magnetic_order": "antiferromagnetic"}, "notes_on_the_results": {"notes": ["Part of Tl 6p lies far down, among the s bands, which pull its lower mark down to −10.6 eV, and can pull its centre too, which comes out at −3.56 eV, so neither is given as a value.", "Part of U 6d lies far down, among the s bands, which pull its lower mark down to −10.4 eV, and can pull its centre too, which comes out at −3.17 eV, so neither is given as a value.", "Energies are from the valence-band top, and states are counted down to −12 eV, or −17 for Tl 6s, Tl 6p, U 6d, Te 5s and Te 5p. A shell may have gaps between its marks, so its centre is a mean and needn't be a level. Weight in a distant band can pull a mark far out, and the centre too.", "The remaining notes are on the crystal's structure and ground state.", "The ground state's band edges weren't searched for again with spin–orbit coupling, so its gap with that may be too wide.", "In r²SCAN+rVV10, a gap as narrow as this crystal's is often half the real one, or less."]}, "run_times": {"this_property": ["Our DFT code, r²SCAN+rVV10 single point with density of states (32 atoms, 36 k-points, 168-point k-mesh for the density of states, spin-polarised): 11 min on 16 vCPUs (Intel Xeon)."]}}